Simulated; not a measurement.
{"formula": "C8H12O8Si", "space_group": "P-42_1c", "property": "spin–orbit splittings at the band edges", "method": {"name": "r²SCAN with spin–orbit coupling", "program": "dft", "known_error": "In our tests on 11 semiconductors with no atom heavier than tellurium, r²SCAN's split-off energies were typically 5% under the measured ones (in Carrier and Wei, arXiv:cond-mat/0403409), while its gaps are usually too narrow, and its spin splittings have had only one test against measurement (Sakano et al., arXiv:1205.3005)."}, "notes": ["The bands, and so the gap, were made self-consistent with spin–orbit coupling, with no atom moved.", "The remaining notes are on the crystal's structure and ground state.", "In a crystal of molecules, the gap in r²SCAN+rVV10 was typically 35 to 45% narrower than by G₀W₀ in our tests."], "values": {"r²SCAN_gap_without_the_coupling_eV": 5.16, "r²SCAN_gap_with_the_coupling_eV": 5.16, "valence_top_at": "M", "conduction_bottom_at": "M", "valence_spin_splitting_meV": 0, "conduction_spin_splitting_meV": 0}, "structure": {"cell": {"a": 7.034, "c": 11.098}, "sites": [["H", "8e", 0.0679, 0.2147, 0.3482], ["H", "8e", 0.087, 0.6521, 0.2501], ["H", "8e", 0.1211, 0.1531, 0.7003], ["Si", "2a", 0, 0, 0], ["C", "8e", 0.0782, 0.7492, 0.3264], ["C", "8e", 0.1716, 0.6761, 0.9343], ["O", "8e", 0.0849, 0.8433, 0.9048], ["O", "8e", 0.1224, 0.681, 0.5373]], "relaxed_in": "r²SCAN+rVV10", "starting_structure": "a measured one from the Crystallography Open Database"}, "ground_state": {"method": "r²SCAN+rVV10", "program": "dft", "energy_above_hull_meV_per_atom": 179, "magnetic_order": "none"}, "notes_on_the_results": {"notes": ["Without the coupling, neither edge is a threefold level that lies clear of the other bands, so no split-off energy is given.", "Spins at the valence edge: the band's two branches lie within 1 meV of each other. At M the level is fourfold, or nearly, so no one linear coefficient describes it.", "Spins at the conduction edge: the band's two branches lie within 1 meV of each other. At M the level is fourfold, or nearly, so no one linear coefficient describes it.", "The remaining notes are on the crystal's structure and ground state.", "Its volume ends 8% smaller than in the measured structure from which it began. The calculation leaves out thermal and zero-point expansion."]}, "run_times": {"this_property": ["r²SCAN single point (58 atoms, 16 k-points): 18 s on 4 vCPUs (Intel Xeon).", "r²SCAN single point (58 atoms, 72 k-points): 15 s on 16 vCPUs (AMD EPYC).", "r²SCAN single point with band energies, 3 runs (58 atoms, 16 k-points): from 11 s (bands at 14 k-points) to 20 s (bands at 34 k-points) on 16 vCPUs (AMD EPYC), summing to 43 s.", "r²SCAN+SOC single point with band energies (58 atoms, 16 k-points, with a search for the band edges over many further k-points): 1.8 min on 16 vCPUs (AMD EPYC).", "Together these used 45 vCPU-minutes."]}}